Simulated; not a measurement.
{"series": "Core levels of the products of the adsorption of MoF6 on bare silicides and aluminides", "what_changes": "the compound", "about": "These values are gathered from the members' own records, and the series may have further members that aren't given here. A pair of members is compared in the methods that have both. The methods disagree on it if two put it in opposite orders, each by more than any stated margin, and it's otherwise too close to tell if one is within that margin. Signs are counted likewise. A percentage is null where the mean size is within the margin. Agreement between methods doesn't show that they're right.", "quantities": [{"quantity": "Mo 3d5/2 binding energy from the Fermi level, in eV", "methods_and_checks": ["Plane-wave PAW DFT in VASP 6.6.1, as the difference of total energies with and without a core hole, corrected on a surface for the hole's periodic images. Each functional takes the same structure, which r²SCAN+rVV10 in our DFT code relaxed, mostly from a learned potential's proposal. Each element's binding energies are tied to one measured line, so the functionals' agreement on their size shows little, and it's their changes between members that test them. The runs have a frozen core, and on our test molecules r²SCAN's 2p shifts of Al, Si, P and S were on average 6 to 7% larger than all-electron PySCF's, by up to 0.6 eV, and some metals' were off by as large a share or more. A small shift whose initial- and final-state parts nearly cancel can be off by a larger one. A member with unlike atoms of an element gives the sort that its note names. Unless the quantity names an element, that atom can be of another element from one member to the next, as the one that binds comes first. Outside metals each face has its own zero, its vacuum level, so a change of binding energy between faces includes that of their potentials, and spectra wouldn't show it as it stands. Members can differ in their site and coverage, and their own records have the known errors."], "members": [{"member": "bare C54-TiSi₂(001)", "note": "3d5/2 of Mo in F4Mo, bonded to 4 F, and to 2 Si of the surface; its sort is unchecked against measurements", "r²SCAN": 229.07, "RPBE": 229.01, "PBEsol": 229.01}, {"member": "bare CoSi₂(111), ending in a Si–Co–Si trilayer", "note": "3d5/2 of Mo in F4Mo, bonded to 4 F, and to Co of the surface; its sort is unchecked against measurements", "r²SCAN": 229.99, "RPBE": 229.84, "PBEsol": 229.83}, {"member": "bare NiSi(010), in the setting Pnma, whose b is the shortest axis", "note": "3d5/2 of Mo in F5Mo, bonded to 5 F, and to Si and Ni of the surface; its sort is unchecked against measurements", "r²SCAN": 229.31, "RPBE": 229.22, "PBEsol": 229.25}, {"member": "bare RuAl(110)", "note": "3d5/2 of Mo in F5Mo, bonded to 5 F, and to Ru of the surface; its sort is unchecked against measurements", "r²SCAN": 230.05, "RPBE": 229.91, "PBEsol": 229.92}], "agreement": {"margin": 0.1, "all methods": {"on_each_member's_sign": {"agree": 4, "disagree": 0}, "on_each_pair's_order": {"agree": 5, "disagree": 0, "too_close_to_tell": 1}}, "RPBE against r²SCAN": {"on_each_member's_sign": {"agree": 4, "disagree": 0}, "on_each_pair's_order": {"agree": 5, "disagree": 0, "too_close_to_tell": 1}, "mean_difference": -0.11, "mean_absolute_difference_as_percent_of_the_mean_size": 0.0, "mean_absolute_difference_in_changes_between_members_as_percent_of_their_mean_size": 8.8}, "PBEsol against r²SCAN": {"on_each_member's_sign": {"agree": 4, "disagree": 0}, "on_each_pair's_order": {"agree": 5, "disagree": 0, "too_close_to_tell": 1}, "mean_difference": -0.103, "mean_absolute_difference_as_percent_of_the_mean_size": 0.0, "mean_absolute_difference_in_changes_between_members_as_percent_of_their_mean_size": 10.2}}}, {"quantity": "shift from free MoF6's Mo bonded to 6 F, in eV", "methods_and_checks": ["Plane-wave PAW DFT in VASP 6.6.1, as the difference of total energies with and without a core hole, corrected on a surface for the hole's periodic images. Each functional takes the same structure, which r²SCAN+rVV10 in our DFT code relaxed, mostly from a learned potential's proposal. Each element's binding energies are tied to one measured line, so the functionals' agreement on their size shows little, and it's their changes between members that test them. The runs have a frozen core, and on our test molecules r²SCAN's 2p shifts of Al, Si, P and S were on average 6 to 7% larger than all-electron PySCF's, by up to 0.6 eV, and some metals' were off by as large a share or more. A small shift whose initial- and final-state parts nearly cancel can be off by a larger one. A member with unlike atoms of an element gives the sort that its note names. Unless the quantity names an element, that atom can be of another element from one member to the next, as the one that binds comes first. Outside metals each face has its own zero, its vacuum level, so a change of binding energy between faces includes that of their potentials, and spectra wouldn't show it as it stands. Members can differ in their site and coverage, and their own records have the known errors."], "members": [{"member": "bare C54-TiSi₂(001)", "note": "3d5/2 of Mo in F4Mo, bonded to 4 F, and to 2 Si of the surface; counted from free MoF6's Mo bonded to 6 F; its sort is unchecked against measurements", "r²SCAN": -10.84, "RPBE": -10.25, "PBEsol": -10.06}, {"member": "bare CoSi₂(111), ending in a Si–Co–Si trilayer", "note": "3d5/2 of Mo in F4Mo, bonded to 4 F, and to Co of the surface; counted from free MoF6's Mo bonded to 6 F; its sort is unchecked against measurements", "r²SCAN": -8.39, "RPBE": -8.02, "PBEsol": -7.88}, {"member": "bare NiSi(010), in the setting Pnma, whose b is the shortest axis", "note": "3d5/2 of Mo in F5Mo, bonded to 5 F, and to Si and Ni of the surface; counted from free MoF6's Mo bonded to 6 F; its sort is unchecked against measurements", "r²SCAN": -9.65, "RPBE": -9.17, "PBEsol": -8.93}, {"member": "bare RuAl(110)", "note": "3d5/2 of Mo in F5Mo, bonded to 5 F, and to Ru of the surface; counted from free MoF6's Mo bonded to 6 F; its sort is unchecked against measurements", "r²SCAN": -8.88, "RPBE": -8.43, "PBEsol": -8.2}], "agreement": {"margin": 0.1, "all methods": {"on_each_member's_sign": {"agree": 4, "disagree": 0}, "on_each_pair's_order": {"agree": 6, "disagree": 0}}, "RPBE against r²SCAN": {"on_each_member's_sign": {"agree": 4, "disagree": 0}, "on_each_pair's_order": {"agree": 6, "disagree": 0}, "mean_difference": 0.473, "mean_absolute_difference_as_percent_of_the_mean_size": 5.0, "mean_absolute_difference_in_changes_between_members_as_percent_of_their_mean_size": 8.5}, "PBEsol against r²SCAN": {"on_each_member's_sign": {"agree": 4, "disagree": 0}, "on_each_pair's_order": {"agree": 6, "disagree": 0}, "mean_difference": 0.673, "mean_absolute_difference_as_percent_of_the_mean_size": 7.1, "mean_absolute_difference_in_changes_between_members_as_percent_of_their_mean_size": 10.5}}}, {"quantity": "F 1s binding energy from the Fermi level, in eV", "methods_and_checks": ["Plane-wave PAW DFT in VASP 6.6.1, as the difference of total energies with and without a core hole, corrected on a surface for the hole's periodic images. Each functional takes the same structure, which r²SCAN+rVV10 in our DFT code relaxed, mostly from a learned potential's proposal. Each element's binding energies are tied to one measured line, so the functionals' agreement on their size shows little, and it's their changes between members that test them. The runs have a frozen core, and on our test molecules r²SCAN's 2p shifts of Al, Si, P and S were on average 6 to 7% larger than all-electron PySCF's, by up to 0.6 eV, and some metals' were off by as large a share or more. A small shift whose initial- and final-state parts nearly cancel can be off by a larger one. A member with unlike atoms of an element gives the sort that its note names. Unless the quantity names an element, that atom can be of another element from one member to the next, as the one that binds comes first. Outside metals each face has its own zero, its vacuum level, so a change of binding energy between faces includes that of their potentials, and spectra wouldn't show it as it stands. Members can differ in their site and coverage, and their own records have the known errors."], "members": [{"member": "bare C54-TiSi₂(001)", "note": "1s of F, bonded to Ti of the surface; its sort is unchecked against measurements", "r²SCAN": 683.6, "RPBE": 683.57, "PBEsol": 683.68}, {"member": "bare CoSi₂(111), ending in a Si–Co–Si trilayer", "note": "1s of F, bonded to Si of the surface; its sort is unchecked against measurements", "r²SCAN": 684.68, "RPBE": 684.67, "PBEsol": 684.73}, {"member": "bare NiSi(010), in the setting Pnma, whose b is the shortest axis", "note": "1s of F in F5Mo, bonded to Mo, and to Si of the surface; its sort is unchecked against measurements", "r²SCAN": 685.07, "RPBE": 685.01, "PBEsol": 685.12}, {"member": "bare RuAl(110)", "note": "1s of F, bonded to Al and Ru of the surface; its sort is unchecked against measurements", "r²SCAN": 684.23, "RPBE": 684.17, "PBEsol": 684.28}], "agreement": {"margin": 0.1, "all methods": {"on_each_member's_sign": {"agree": 4, "disagree": 0}, "on_each_pair's_order": {"agree": 6, "disagree": 0}}, "RPBE against r²SCAN": {"on_each_member's_sign": {"agree": 4, "disagree": 0}, "on_each_pair's_order": {"agree": 6, "disagree": 0}, "mean_difference": -0.04, "mean_absolute_difference_as_percent_of_the_mean_size": 0.0, "mean_absolute_difference_in_changes_between_members_as_percent_of_their_mean_size": 3.7}, "PBEsol against r²SCAN": {"on_each_member's_sign": {"agree": 4, "disagree": 0}, "on_each_pair's_order": {"agree": 6, "disagree": 0}, "mean_difference": 0.0575, "mean_absolute_difference_as_percent_of_the_mean_size": 0.0, "mean_absolute_difference_in_changes_between_members_as_percent_of_their_mean_size": 1.9}}}, {"quantity": "shift from free MoF6's F bonded to Mo, in eV", "methods_and_checks": ["Plane-wave PAW DFT in VASP 6.6.1, as the difference of total energies with and without a core hole, corrected on a surface for the hole's periodic images. Each functional takes the same structure, which r²SCAN+rVV10 in our DFT code relaxed, mostly from a learned potential's proposal. Each element's binding energies are tied to one measured line, so the functionals' agreement on their size shows little, and it's their changes between members that test them. The runs have a frozen core, and on our test molecules r²SCAN's 2p shifts of Al, Si, P and S were on average 6 to 7% larger than all-electron PySCF's, by up to 0.6 eV, and some metals' were off by as large a share or more. A small shift whose initial- and final-state parts nearly cancel can be off by a larger one. A member with unlike atoms of an element gives the sort that its note names. Unless the quantity names an element, that atom can be of another element from one member to the next, as the one that binds comes first. Outside metals each face has its own zero, its vacuum level, so a change of binding energy between faces includes that of their potentials, and spectra wouldn't show it as it stands. Members can differ in their site and coverage, and their own records have the known errors."], "members": [{"member": "bare C54-TiSi₂(001)", "note": "1s of F, bonded to Ti of the surface; counted from free MoF6's F bonded to Mo; its sort is unchecked against measurements", "r²SCAN": -5.78, "RPBE": -5.65, "PBEsol": -5.57}, {"member": "bare CoSi₂(111), ending in a Si–Co–Si trilayer", "note": "1s of F, bonded to Si of the surface; counted from free MoF6's F bonded to Mo; its sort is unchecked against measurements", "r²SCAN": -3.17, "RPBE": -3.15, "PBEsol": -3.16}, {"member": "bare NiSi(010), in the setting Pnma, whose b is the shortest axis", "note": "1s of F in F5Mo, bonded to Mo, and to Si of the surface; counted from free MoF6's F bonded to Mo; its sort is unchecked against measurements", "r²SCAN": -3.35, "RPBE": -3.33, "PBEsol": -3.24}, {"member": "bare RuAl(110)", "note": "1s of F, bonded to Al and Ru of the surface; counted from free MoF6's F bonded to Mo; its sort is unchecked against measurements", "r²SCAN": -4.17, "RPBE": -4.13, "PBEsol": -4.02}], "agreement": {"margin": 0.1, "all methods": {"on_each_member's_sign": {"agree": 4, "disagree": 0}, "on_each_pair's_order": {"agree": 5, "disagree": 0, "too_close_to_tell": 1}}, "RPBE against r²SCAN": {"on_each_member's_sign": {"agree": 4, "disagree": 0}, "on_each_pair's_order": {"agree": 6, "disagree": 0}, "mean_difference": 0.0525, "mean_absolute_difference_as_percent_of_the_mean_size": 1.3, "mean_absolute_difference_in_changes_between_members_as_percent_of_their_mean_size": 4.0}, "PBEsol against r²SCAN": {"on_each_member's_sign": {"agree": 4, "disagree": 0}, "on_each_pair's_order": {"agree": 5, "disagree": 0, "too_close_to_tell": 1}, "mean_difference": 0.12, "mean_absolute_difference_as_percent_of_the_mean_size": 2.9, "mean_absolute_difference_in_changes_between_members_as_percent_of_their_mean_size": 7.4}}}, {"quantity": "shift from the substrate's own line, of a surface atom that the species has changed, in eV", "methods_and_checks": ["Plane-wave PAW DFT in VASP 6.6.1, as the difference of total energies with and without a core hole, corrected on a surface for the hole's periodic images. Each functional takes the same structure, which r²SCAN+rVV10 in our DFT code relaxed, mostly from a learned potential's proposal. Each element's binding energies are tied to one measured line, so the functionals' agreement on their size shows little, and it's their changes between members that test them. The runs have a frozen core, and on our test molecules r²SCAN's 2p shifts of Al, Si, P and S were on average 6 to 7% larger than all-electron PySCF's, by up to 0.6 eV, and some metals' were off by as large a share or more. A small shift whose initial- and final-state parts nearly cancel can be off by a larger one. A member with unlike atoms of an element gives the sort that its note names. Unless the quantity names an element, that atom can be of another element from one member to the next, as the one that binds comes first. Outside metals each face has its own zero, its vacuum level, so a change of binding energy between faces includes that of their potentials, and spectra wouldn't show it as it stands. Members can differ in their site and coverage, and their own records have the known errors."], "members": [{"member": "bare C54-TiSi₂(001)", "note": "2p3/2 of surface Ti bonded to 8 Si, and to F of the species; its sort is unchecked against measurements", "r²SCAN": 0.94, "RPBE": 0.87, "PBEsol": 0.87}, {"member": "bare CoSi₂(111), ending in a Si–Co–Si trilayer", "note": "2p3/2 of surface Si bonded to 3 Co and 3 Si, and to F of the species; its sort is unchecked against measurements", "r²SCAN": 1.09, "RPBE": 0.98, "PBEsol": 0.96}, {"member": "bare NiSi(010), in the setting Pnma, whose b is the shortest axis", "note": "2p3/2 of surface Si bonded to 4 Ni and Si, and to F of the species; its sort is unchecked against measurements", "r²SCAN": 0.54, "RPBE": 0.49, "PBEsol": 0.49}, {"member": "bare RuAl(110)", "note": "3d5/2 of surface Ru bonded to 6 Al and 4 Ru, and to Mo of the species; its sort is unchecked against measurements", "r²SCAN": 0.84, "RPBE": 0.79, "PBEsol": 0.77}], "agreement": {"margin": 0.1, "all methods": {"on_each_member's_sign": {"agree": 4, "disagree": 0}, "on_each_pair's_order": {"agree": 4, "disagree": 0, "too_close_to_tell": 2}}, "RPBE against r²SCAN": {"on_each_member's_sign": {"agree": 4, "disagree": 0}, "on_each_pair's_order": {"agree": 5, "disagree": 0, "too_close_to_tell": 1}, "mean_difference": -0.07, "mean_absolute_difference_as_percent_of_the_mean_size": 8.2, "mean_absolute_difference_in_changes_between_members_as_percent_of_their_mean_size": 11.4}, "PBEsol against r²SCAN": {"on_each_member's_sign": {"agree": 4, "disagree": 0}, "on_each_pair's_order": {"agree": 4, "disagree": 0, "too_close_to_tell": 2}, "mean_difference": -0.08, "mean_absolute_difference_as_percent_of_the_mean_size": 9.4, "mean_absolute_difference_in_changes_between_members_as_percent_of_their_mean_size": 13.7}}}]}